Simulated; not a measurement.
{"formula": "SrB2S4", "space_group": "P2_1/c", "property": "point defect", "of": {"defect": "B on S's site", "site": ["S", "4e", 0.4724, 0.1957, 0.0609]}, "method": {"name": "HSE06 supercell at one k-point, with the atoms held where r²SCAN left them after a search in PBEsol, and corrected for its size", "program": "VASP 6.6.1, with our DFT code for the band gap and the permittivities, and pydefect 0.10.1 for the correction", "known_error": "This sort of defect wasn't checked systematically, but donors' levels deeper than 0.1 eV were 0.3 eV from measured ones on average, and anion vacancies' 0.5 eV."}, "notes": ["The remaining notes are on the crystal's structure and ground state.", "The gap in r²SCAN is typically 20 to 30% too narrow, by our tests."], "caution": "Some of these results are doubtful; see the notes after them.", "structure": {"cell": {"a": 6.512, "b": 14.204, "c": 6.12, "beta": 109.98}, "sites": [["Sr", "4e", 0.1889, 0.1032, 0.3043], ["B", "4e", 0.2709, 0.7278, 0.8202], ["B", "4e", 0.4657, 0.5839, 0.5689], ["S", "4e", 0.0857, 0.7389, 0.0062], ["S", "4e", 0.2673, 0.0075, 0.8563], ["S", "4e", 0.3708, 0.5998, 0.8301], ["S", "4e", 0.4724, 0.1957, 0.0609]], "relaxed_in": "r²SCAN", "starting_structure": "a measured one from the Crystallography Open Database"}, "values": {"host_band_gap_eV": 3.83, "stable_charges": [3, 2, 1, -1, -2], "further_charges_may_be_stable": true, "transition_levels": [{"charges": "+3/+2", "above_valence_band_eV": 0.22, "below_conduction_band_eV": 3.6}, {"charges": "+2/+1", "above_valence_band_eV": 0.29, "below_conduction_band_eV": 3.54}, {"charges": "+1/-1", "above_valence_band_eV": 2.29, "below_conduction_band_eV": 1.53}, {"charges": "-1/-2", "above_valence_band_eV": 2.89, "below_conduction_band_eV": 0.94}]}, "ground_state": {"method": "r²SCAN", "program": "our DFT code", "energy_above_hull_meV_per_atom": 0, "magnetic_order": "none"}, "notes_on_the_results": {"notes": ["Charges from +3 to −3 were calculated, in a supercell of 84 atoms whose images lie 10.3 Å apart. There, at one mean-value k-point, away from Γ, VASP relaxed 24 defect structures with PBEsol, and then, with r²SCAN, the best at each charge that the defect held. A relaxation stops, often at its first step in the second functional, once it is predicted to gain under 4 meV more in the first or 8 meV in the second, and that gain is counted. One that runs out of steps may have up to 50 meV left. The size correction (after Kumagai and Oba) uses a static permittivity of 8.4 to 10.9 by axis. Of three sites it is on the one that is lowest at a charge of −3, by 0.11 and 0.88 eV in PBEsol. Its other charges were started only there, and on another site its levels may differ. Of the four sites that S has, only three were calculated.", "VASP then ran HSE06 on seven of the defect's structures and on the perfect cell, with the atoms held. Those are the states that were stable in r²SCAN or might become so, and the hybrid hasn't tested any other charge. The valence-band top is the perfect cell's highest level, moved by r²SCAN's step from its k-point to the true top, and the gap of 3.8 eV is HSE06's by our DFT code.", "As the Fermi level rises through the gap, the defect's charge seems to go from +3 to +2, then +1, then −1, then −2. (+3/+2) lies 0.22 eV above the valence-band top and 3.60 eV below the conduction-band bottom. (+2/+1) lies 0.29 eV above the valence-band top and 3.54 eV below the conduction-band bottom. (+1/−1) lies 2.29 eV above the valence-band top and 1.53 eV below the conduction-band bottom. It takes more than one electron at once (negative U), and there the charge 0 lies 0.16 eV higher. (−1/−2) lies 2.89 eV above the valence-band top and 0.94 eV below the conduction-band bottom.", "Counting from the valence-band top, the study from r²SCAN's energies, in the same gap, has (+3/+2) at 0.11 eV; (+2/+1) at 0.39 eV; (+1/−1) at 2.25 eV; (−1/−2) at 2.81 eV.", "At a charge of −2, with one unpaired electron and 62% of the atoms' spin on one B, it has 2 B at 1.57 to 1.67 Å, where S had 2 B at 1.88 to 1.92 Å. At a charge of −1, it has 2 B at 1.55 to 1.65 Å, where S had 2 B at 1.88 to 1.92 Å, and lies 0.5 Å off the site. At a charge of +1, it has 2 B at 1.64 to 1.66 Å and 1 S at 1.82 Å, where S had 2 B at 1.88 to 1.92 Å, and lies 0.7 Å off the site, and one S atom has moved 1.6 Å towards the defect's site. At a charge of +2, with one unpaired electron and 58% of the atoms' spin on two B, it has 2 B at 1.68 to 1.77 Å and 1 S at 1.74 Å, where S had 2 B at 1.88 to 1.92 Å, and lies 0.5 Å off the site, and one S atom has moved 1.7 Å towards the defect's site. At a charge of +3, it has 2 B at 1.69 to 2.04 Å and 2 S at 1.75 to 1.91 Å, where S had 2 B at 1.88 to 1.92 Å, and lies 0.5 Å off the site, and one S atom has moved 2.0 Å towards the defect's site.", "That near the valence-band top, and at so high a charge, (+3/+2) and (+2/+1) may not lie in the gap at all, given the error of the correction for the cell's size.", "No charge more positive than +3 was calculated, though it may reach one, so a level may be missing. Only the nearest neighbours are listed, so longer bonds may be left out.", "The study in r²SCAN has these doubts, which the hybrid hasn't tested. A separate search, for the crystal's doping limits, found this defect lower, with a formation energy at the valence-band top of 1.15 eV at a charge of +1 and 5.63 eV at −1, though perhaps on another site. So a stable charge or a level may be missing or wrong here.", "The charge +2 is stable by only 0.03 eV, which is within this method's error, so it may not be stable at all. HSE06 often makes so wide a gap too narrow, by a few tenths of an eV or, in the widest, by over 2 eV, so levels may lie further from one edge or both than is given, and one just inside the true gap may be missed."]}, "run_times": {"this_property": ["Our DFT code, r²SCAN single point (28 atoms, 20 k-points): 17 s on 4 vCPUs (AMD EPYC).", "Our DFT code, HSE06 single point with band energies (28 atoms, 12 k-points, bands at 1 k-point): 1.8 min on 16 vCPUs (AMD EPYC).", "Our DFT code, r²SCAN single point with band energies (28 atoms, 40 k-points, bands at 4 k-points): 12 s on 16 vCPUs (AMD EPYC).", "Our DFT code, r²SCAN DFPT Γ-point phonons, permittivity and Born charges with their ground state (28 atoms, 20 k-points, 80-point k-mesh for the density and further k-points of its own for the field's response): 2.5 min on 16 vCPUs (AMD EPYC).", "pydefect, finite-size charge corrections, 33 runs: 2 to 4 s each on 4 vCPUs, summing to 93 s.", "Its runs, timed or not, include those on the perfect crystal, and the semilocal search for the defect's structures."]}}